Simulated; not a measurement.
{"formula": "CsCaF3", "space_group": "Pm-3m", "property": "point defect", "of": {"defect": "La on Ca's site"}, "method": {"name": "r²SCAN supercell at one k-point, searched from several starting structures in PBEsol, corrected for its size, and set against HSE06's band edges", "program": "VASP 6.6.1, with our DFT code for the band edges and the permittivity, and pydefect 0.10.1 for the correction"}, "notes": ["Where La has a partly filled d or f shell, its levels are less sure, since r²SCAN misplaces such a shell.", "The remaining notes are on the crystal's structure and ground state.", "The gap of a halide in r²SCAN is typically 25 to 35% too narrow, by our tests."], "caution": "Some of these results are doubtful; see the notes after them.", "values": {"host_band_gap_eV": 9.24, "stable_charges": [1, 0], "further_charges_may_be_stable": true, "transition_levels": [{"charges": "+1/0", "above_valence_band_eV": null, "below_conduction_band_eV": null}], "formation_energy_with_fermi_level_at_valence_band_top_eV": {"+1": -6.62, "0": null}, "formation_energy_with_fermi_level_in_mid_gap_eV": -2.0, "growth_for_these_energies": {"favours_the_defect": "most", "chemical_potentials_from_elements_at_0_K_eV": {"La": -0.13, "Ca": -0.8}, "in_equilibrium_with": ["elemental Cs", "solid LaF₃ from the Materials Project"]}, "unpaired_electrons": {"+1": 0, "0": 1}}, "structure": {"cell": {"a": 4.517}, "sites": [["Cs", "1a", 0, 0, 0], ["Ca", "1b", 0.5, 0.5, 0.5], ["F", "3c", 0, 0.5, 0.5]], "relaxed_in": "r²SCAN", "starting_structure": "a calculated one from the Materials Project"}, "ground_state": {"method": "r²SCAN", "program": "our DFT code", "energy_above_hull_meV_per_atom": 0, "magnetic_order": "none"}, "notes_on_the_results": {"notes": ["Charges from +1 to −3 were calculated, in a supercell of 50 atoms whose images lie 10.1 Å apart. There, at one mean-value k-point, away from Γ, VASP relaxed 21 defect structures with PBEsol, and then, with r²SCAN, the best at each charge that the defect held. A relaxation stops, often at its first step in the second functional, once it is predicted to gain under 4 meV more in the first or 8 meV in the second, and that gain is counted. One that runs out of steps may have up to 50 meV left. The size correction (after Kumagai and Oba) uses a static permittivity of 8.1.", "Aligned by the mean electrostatic potential, HSE06's valence-band top lies 1.04 eV below r²SCAN's, and its conduction-band bottom 0.16 eV above r²SCAN's, whose gap is 8.04 eV with the supercell's settings. Unless it is said below, a deep level stays put while those edges move, so its depth changes by that edge's shift.", "At a charge of +1, it has 6 F at 2.31 Å, where Ca had 6 F at 2.26 Å. At a charge of 0, with one unpaired electron and 60% of the atoms' spin on one La, it has 6 F at 2.33 to 2.43 Å, where Ca had 6 F at 2.26 Å, and one F atom has moved 0.9 Å off its site. At a charge of −1, it has 6 F at 2.36 to 2.49 Å, where Ca had 6 F at 2.26 Å, and one F atom has moved 1.0 Å off its site.", "The following capture's numbers are only for information, and aren't settled, since the energy of one of its two charges isn't. At a charge of 0 the defect can capture a hole from the valence-band top, which frees 8.30 eV. The atoms then move, by 5.8 amu^½ Å in mass-weighted distance, and give 1.52 eV to phonons, so the emission peaks at 6.78 eV. Of that relaxation, 0.54 eV is the correction for the cell's size, mostly for the ions' polarisation beyond it. The motion and its forces are only those within the cell. By the forces that set off that motion, the phonons' mean energy is 31 meV, and so the Huang–Rhys factor is 50. That makes the band 0.51 eV wide at half its height in the cold, and 0.70 eV at 300 K. The two states' parabolas cross 7.5 eV up, which is the classical barrier to capture without light. Any error in HSE06's gap passes into these energies.", "At a charge of 0 the electron settles on La, whose empty 4f levels r²SCAN puts too low, so that charge's energy and levels aren't settled. Whether a charge more negative than 0 is stable isn't known, since that turns on an energy that this method can't give.", "These numbers aren't settled, and are only for information. With the Fermi level at the valence-band top, the formation energy came out at 1.68 eV at a charge of 0, 10.87 eV at −1, 20.25 eV at −2 and 30.43 eV at −3. Counted from the valence-band top, the runs put the level (+1/0) at 8.30 eV and the level (0/−1) at 9.19 eV.", "F₂ is taken as no richer than at 1000 K and 1 bar, and all else is at 0 K. With the Fermi level less than 6.62 eV above the valence-band top its energy is below zero, so it would form until it had pushed the Fermi level back.", "Only the nearest neighbours are listed, so longer bonds may be left out. HSE06 often makes so wide a gap too narrow, by a few tenths of an eV or, in the widest, by over 2 eV, so levels may lie further from one edge or both than is given, and one just inside the true gap may be missed. The edges' error also passes into the formation energies of charged states, and of those with a shallow or localised carrier."], "on_the_method": {"known_error": "Twenty donors' levels were 0.15 eV from measured ones on average, but the seven deeper than 0.1 eV were 0.4 off and the worst 1.4; formation energies were 0.5 eV off for Schottky and Frenkel pairs, nearly all in halides, and a like calculation of neutral oxygen vacancies was 0.8 eV off."}}, "run_times": {"this_property": ["Our DFT code, r²SCAN single point (5 atoms, 5×5×5 k-mesh): 4 s on 4 vCPUs (Intel Xeon).", "Our DFT code, HSE06 single point with band energies (5 atoms, 54 k-points, bands at 1 k-point): 6 s on 16 vCPUs (AMD EPYC).", "Our DFT code, r²SCAN single point with band energies (5 atoms, 256 k-points, bands at 4 k-points): 5 s on 4 vCPUs (Intel Xeon).", "Our DFT code, r²SCAN DFPT Γ-point phonons, permittivity and Born charges with their ground state (5 atoms, 5×5×5 k-mesh, further k-points of its own for the field's response): 15 s on 4 vCPUs (AMD EPYC).", "pydefect, finite-size charge corrections, 26 runs: 1 to 3 s each on 4 vCPUs, summing to 43 s.", "Its runs, timed or not, include those on the perfect crystal, and any on an element, but not those behind its hull of competing phases."]}}